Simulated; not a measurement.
{"formula": "Li4CuH5", "space_group": "R-3m", "property": "effective masses", "method": {"name": "r²SCAN without spin–orbit coupling or phonons, as the bare bands' conductivity masses, averaged over each edge's carriers at 300 K", "program": "The DFT code and BoltzTraP2 26.3.1", "known_error": "In our tests against HSE06 with spin–orbit coupling, r²SCAN's mean masses were 8% off for the electrons of 12 semiconductors and 13% off for the holes of nine, which were mostly too light."}, "notes": ["A carrier's mass is the harmonic mean over directions.", "The distance to the next band is the least at one k-point, among the states within 0.1 eV of the edge.", "Coordinates of k are in the reciprocal axes of the conventional cell.", "The remaining notes are on the crystal's structure and ground state.", "The gap in r²SCAN is typically 20 to 30% too narrow, by our tests."], "values": {"electron_mass_mₑ": 0.23, "electron_masses_by_direction_mₑ": {"in the ab plane": 0.21, "along c": 0.26}, "electron_density_of_states_mass_mₑ": 0.79, "effective_density_of_conduction_states_at_300_K_per_cm3": 1.7e+19, "conduction_bottom_at": "zone-boundary point k = (0, 0.5, 1)", "distance_to_the_next_conduction_band_eV": 1.38, "hole_mass_mₑ": 0.79, "hole_masses_by_direction_mₑ": {"in the ab plane": 0.68, "along c": 1.2}, "hole_density_of_states_mass_mₑ": 4.4, "effective_density_of_valence_states_at_300_K_per_cm3": 2.3e+20, "valence_top_at": "zone-boundary point k = (0, 0.5, 1)", "distance_to_the_next_valence_band_eV": 1.29}, "structure": {"cell": {"a": 2.789, "c": 34.445}, "sites": [["Li", "6c", 0, 0, 0.2003], ["Li", "6c", 0, 0, 0.3991], ["Cu", "3a", 0, 0, 0], ["H", "3b", 0, 0, 0.5], ["H", "6c", 0, 0, 0.0993], ["H", "6c", 0, 0, 0.3034]], "relaxed_in": "r²SCAN", "starting_structure": "a calculated one from the Alexandria database"}, "ground_state": {"method": "r²SCAN", "program": "dft", "energy_above_hull_meV_per_atom": 62, "magnetic_order": "none"}, "run_times": {"this_property": ["r²SCAN single point with band energies, 4 runs (10 atoms, 128 k-points): from 6 s (bands at 243 k-points) to 11 s (bands at 264 k-points) on 4 vCPUs (Intel Xeon), summing to 32 s.", "r²SCAN single point with band energies, 2 runs (10 atoms, 128 k-points, bands at 320 k-points): 6 to 7 s each on 16 vCPUs (Intel Xeon).", "BoltzTraP2, band interpolation and Boltzmann transport (10 atoms, 2 bands, 648 irreducible k-points): 44 s on 4 vCPUs (AMD EPYC).", "Together these used 8.5 vCPU-minutes."]}}